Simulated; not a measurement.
{"formula": "Ca2Au7Zn12", "space_group": "P-3", "property": "Mössbauer parameters", "of": {"nucleus": "197Au"}, "method": {"name": "r²SCAN", "program": "dft", "known_error": "Those of linear gold(I) were 11 to 38% too small, and those of square-planar gold(III) up to 1.9 mm/s off, most of all where the measured one is near zero."}, "notes": ["Spin–orbit coupling is left out, which can move the gradients at and beside Au. In our tests it moved some heavy elements' by next to nothing, and Bi's in Bi₂Se₃ by over half.", "The line was fitted to shifts from −1.47 to +2.45 mm/s, so one outside that range may be further off."], "caution": "The crystal's structure or ground state is in some doubt; see the notes after the results.", "structure": {"cell": {"a": 10.392, "c": 4.075}, "sites": [["Ca", "2d", "1/3", "2/3", 0.2517], ["Au", "1a", 0, 0, 0], ["Au", "6g", 0.1271, 0.4127, 0.7479], ["Zn", "6g", 0.0463, 0.613, 0.7523], ["Zn", "6g", 0.1158, 0.8518, 0.2557]], "relaxed_in": "r²SCAN", "starting_structure": "a calculated one from the Alexandria database"}, "values": {"sites": {"Au1": {"isomer_shift_mm_per_s": null, "quadrupole_splitting_mm_per_s": 1.54, "Vzz_1e21_V_per_m2": 14.5, "asymmetry": 0, "Vzz_axis": "along c"}, "Au2": {"isomer_shift_mm_per_s": null, "quadrupole_splitting_mm_per_s": 1.06, "Vzz_1e21_V_per_m2": 9.22, "asymmetry": 0.74, "Vzz_axis": "at 56° to its shortest bond (to Zn)"}}}, "ground_state": {"method": "r²SCAN", "program": "dft", "energy_above_hull_meV_per_atom": 31, "magnetic_order": "none"}, "notes_on_the_results": {"notes": ["The parameters are for atoms at rest. Velocities are for the γ ray of 77.3 keV. The splitting has the sign of eQVzz, for the ground level's tabulated quadrupole moment Q of +547 mb (Stone, IAEA, INDC(NDS)-0833, 2021). A site's number counts its element's sites in the structure's order.", "At Au1 the isomer shift comes out as +5.41 mm/s.", "At Au2 the isomer shift comes out as +5.22 mm/s.", "By Löwdin's projections in the DFT code, Au1's d orbitals hold 9.81 electrons, and dxy + dx²−y² − (dxz + dyz)/2 − dz² is −0.05, with z along the axis of Vzz; Au2's d orbitals hold 9.77 electrons, and dxy + dx²−y² − (dxz + dyz)/2 − dz² is −0.01, with z along the axis of Vzz. These counts move charge from anions to cations, so they compare only between sites with like neighbours, and to about 0.03 electron. A positive imbalance makes Vzz more positive, but uneven p orbitals, which aren't counted, often outweigh it.", "The isomer shift is against a source in Pt, from the density at the nucleus by a straight line that is fitted to the measured shifts of 12 sites. It misses those by nearly a fifth of their range, so the shift isn't given as a value.", "The remaining notes are on the crystal's structure and ground state.", "The crystal lies 31 meV per atom above another structure of this formula, one built by analogy with a form of Ca₂Au₇Cd₁₂, in space group P-6."]}, "run_times": {"this_property": ["r²SCAN single point with electric field gradients (21 atoms, 468 k-points): 52 s on 16 vCPUs (Intel Xeon).", "r²SCAN single point with electric field gradients on a coarser k-mesh as a check (21 atoms, 300 k-points): 3.5 min on 4 vCPUs (Intel Xeon).", "r²SCAN single point (21 atoms, 300 k-points): 48 s on 16 vCPUs (Intel Xeon).", "Together these used 41 vCPU-minutes."]}}